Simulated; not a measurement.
{"series": "Loss of NMe2 from In(NMe2)ₙMe₃₋ₙ as a radical, in the gas", "what_changes": "the number of NMe2 ligands, n", "about": "These values are gathered from the members' own records, and the series may have further members that aren't given here. A pair of members is compared in the methods that have both. The methods disagree on it if two put it in opposite orders, each by more than any stated margin, and it's otherwise too close to tell if one is within that margin. Signs are counted likewise. A percentage is null where the mean size is within the margin. Agreement between methods doesn't show that they're right.", "quantities": [{"quantity": "the reaction's enthalpy at 298 K, in kJ/mol", "methods_and_checks": ["Single points, in Gaussian bases, on PBE0-D3(BJ) structures, with shared vibrational and spin–orbit terms. CCSD(T) is in a triple-zeta basis, with MP2's correction to quadruple zeta. A member may never have been made. The check that follows covers only the members that are marked as within it. On 36 measured main-group bond enthalpies (nearly all to H, halogens or alkyls, and none of them to Ga or In), ωB97M-V is off by a mean of 10 kJ/mol (3.1%), and passes the marks that were set beforehand."], "members": [{"member": "InMe2(NMe2)", "ωB97M-V": 264.9, "PBE0-D3(BJ)": 249.7, "r²SCAN-D4": 238.7, "ωB97M(2)": 273.2, "CCSD(T)": 272.4}, {"member": "InMe(NMe2)2", "ωB97M-V": 243.9, "PBE0-D3(BJ)": 226.5, "r²SCAN-D4": 210.6, "ωB97M(2)": 249.0, "CCSD(T)": 248.2}, {"member": "In(NMe2)3", "note": "The DFT code warned of In(NMe2)2 in CCSD(T) (large singles), so that method's value is less sure.", "ωB97M-V": 232.4, "PBE0-D3(BJ)": 206.3, "r²SCAN-D4": 180.1, "ωB97M(2)": 237.4, "CCSD(T)": 234.0}], "agreement": {"margin": 4.0, "all methods": {"on_each_member's_sign": {"agree": 3, "disagree": 0}, "on_each_pair's_order": {"agree": 3, "disagree": 0}}, "PBE0-D3(BJ) against ωB97M-V": {"on_each_member's_sign": {"agree": 3, "disagree": 0}, "on_each_pair's_order": {"agree": 3, "disagree": 0}, "mean_difference": -19.6, "mean_absolute_difference_as_percent_of_the_mean_size": 7.9, "mean_absolute_difference_in_changes_between_members_as_percent_of_their_mean_size": 33.5}, "r²SCAN-D4 against ωB97M-V": {"on_each_member's_sign": {"agree": 3, "disagree": 0}, "on_each_pair's_order": {"agree": 3, "disagree": 0}, "mean_difference": -37.3, "mean_absolute_difference_as_percent_of_the_mean_size": 15.1, "mean_absolute_difference_in_changes_between_members_as_percent_of_their_mean_size": 80.3}, "ωB97M(2) against ωB97M-V": {"on_each_member's_sign": {"agree": 3, "disagree": 0}, "on_each_pair's_order": {"agree": 3, "disagree": 0}, "mean_difference": 6.13, "mean_absolute_difference_as_percent_of_the_mean_size": 2.5, "mean_absolute_difference_in_changes_between_members_as_percent_of_their_mean_size": 10.2}, "CCSD(T) against ωB97M-V": {"on_each_member's_sign": {"agree": 3, "disagree": 0}, "on_each_pair's_order": {"agree": 3, "disagree": 0}, "mean_difference": 4.47, "mean_absolute_difference_as_percent_of_the_mean_size": 1.8, "mean_absolute_difference_in_changes_between_members_as_percent_of_their_mean_size": 18.2}}}, {"quantity": "the length of the bond that breaks, in Å", "methods_and_checks": ["Relaxed in PBE0-D3(BJ), in the DFT code. On 33 measured gas-phase bond lengths, PBE0-D3(BJ) is off by a mean of 0.009 Å (0.5%), and passes the marks that were set beforehand."], "members": [{"member": "InMe2(NMe2)", "PBE0-D3(BJ)": 2.035}, {"member": "InMe(NMe2)2", "PBE0-D3(BJ)": 2.025}, {"member": "In(NMe2)3", "PBE0-D3(BJ)": 2.021}]}]}